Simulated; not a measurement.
{"formula": "Sn7F16", "space_group": "C2/c", "property": "Mössbauer parameters", "of": {"nucleus": "119Sn"}, "method": {"name": "r²SCAN+rVV10", "program": "dft", "known_error": "In our tests its isomer shifts missed 27 measured ones by 0.12 mm/s on average, and its splittings were typically a quarter off, and too large for tin(II)."}, "notes": ["The parameters are for atoms at rest. Velocities are for the γ ray of 23.87 keV. The splitting has the sign of eQVzz, for the excited level's tabulated quadrupole moment Q of −132 mb (Stone, IAEA, INDC(NDS)-0833, 2021). A site's number counts its element's sites in the structure's order.", "The isomer shift is against CaSnO₃ or SnO₂, from the density at the nucleus by a straight line that is fitted to the measured shifts of 27 sites. How well it ranks similar crystals hasn't been tested.", "Spin–orbit coupling is left out, which can move the gradients at and beside Sn. In our tests it moved some heavy elements' by next to nothing, and Bi's in Bi₂Se₃ by over half.", "The remaining notes are on the crystal's structure and ground state.", "The gap of a halide in r²SCAN+rVV10 is typically 25 to 35% too narrow, by our tests."], "values": {"sites": {"Sn1": {"isomer_shift_mm_per_s": -0.25, "quadrupole_splitting_mm_per_s": -0.13, "Vzz_1e21_V_per_m2": 1.47, "asymmetry": 0.62, "Vzz_axis": "along c"}, "Sn2": {"isomer_shift_mm_per_s": 3.49, "quadrupole_splitting_mm_per_s": 1.83, "Vzz_1e21_V_per_m2": -21.7, "asymmetry": 0.33, "Vzz_axis": "at 45° to its shortest bond (to F)"}, "Sn3": {"isomer_shift_mm_per_s": 3.63, "quadrupole_splitting_mm_per_s": 2.0, "Vzz_1e21_V_per_m2": -23.6, "asymmetry": 0.35, "Vzz_axis": "at 40° to its shortest bond (to F)"}, "Sn4": {"isomer_shift_mm_per_s": 3.94, "quadrupole_splitting_mm_per_s": 1.35, "Vzz_1e21_V_per_m2": -16.0, "asymmetry": 0.35, "Vzz_axis": "along b"}}, "mean_isomer_shift_mm_per_s": 3.13}, "structure": {"cell": {"a": 18.137, "b": 7.657, "c": 10.923, "beta": 91.33}, "sites": [["Sn", "4e", 0, 0.1671, 0.25], ["Sn", "8f", 0.0725, 0.3299, 0.8909], ["Sn", "8f", 0.1463, 0.1034, 0.5286], ["Sn", "8f", 0.2068, 0.4116, 0.1787], ["F", "8f", 0.038, 0.1607, 0.0823], ["F", "8f", 0.0739, 0.0126, 0.7927], ["F", "8f", 0.0724, 0.3489, 0.2967], ["F", "8f", 0.1301, 0.4915, 0.014], ["F", "8f", 0.1527, 0.3603, 0.7516], ["F", "8f", 0.1605, 0.16, 0.9568], ["F", "8f", 0.2212, 0.0075, 0.6567], ["F", "8f", 0.2362, 0.1289, 0.4064]], "relaxed_in": "r²SCAN+rVV10", "starting_structure": "a guess, made by putting other elements into another crystal's structure, and relaxing or resizing it with learned potentials"}, "ground_state": {"method": "r²SCAN+rVV10", "program": "dft", "energy_above_hull_meV_per_atom": 5, "magnetic_order": "none"}, "notes_on_the_results": {"notes": ["By Löwdin's projections, Sn2's valence shell holds 1.76 s and 1.13 p electrons, of which the p orbital along the axis of Vzz holds 0.52 electrons, and the two across it 0.30 each on average; Sn3's valence shell holds 1.79 s and 1.07 p electrons, of which the p orbital along the axis of Vzz holds 0.50 electrons, and the two across it 0.28 each on average; Sn4's valence shell holds 1.83 s and 1.03 p electrons, of which the p orbital along the axis of Vzz holds 0.44 electrons, and the two across it 0.29 each on average. These counts move charge from anions to cations, so they compare only between sites with like neighbours, and to about 0.03 electron. In our tests such counts followed large changes of a gradient, but not always those of about 10%. In a few test crystals an s electron was worth about +3.6 mm/s of shift, and a p electron −0.4."]}, "run_times": {"this_property": ["r²SCAN+rVV10 single point with electric field gradients (46 atoms, 48 k-points): 24 s on 16 vCPUs (AMD EPYC).", "r²SCAN+rVV10 single point (46 atoms, 48 k-points): 56 s on 16 vCPUs (Intel Xeon).", "Together these used 21 vCPU-minutes."]}}